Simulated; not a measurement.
{"formula": "C3H4BrCdN3S", "space_group": "P2_1/c", "property": "relaxed structure and formation energy", "method": {"name": "r²SCAN+rVV10", "program": "dft", "known_error": "On molecular and organic crystals with hydrogen in our tests, none with a Hubbard U, it put 14 formation energies 0.1 eV per atom below their measured enthalpies, and made volumes 5% too small, on average. Its competing phases and elements may have used any of our builds. Put on one zero, their energies agreed within 0.13 meV per atom in nine of ten, but about one magnetic run in fifty ended in another state."}, "notes": ["The hull is built from a list of measured and predicted phases of these elements, in the same method. Most of those were relaxed by a learned potential and then loosely by DFT, which in a few left the potential's cell as it was.", "The formation energy leaves out zero-point energy, which matters with so much hydrogen.", "An organic compound can lie far above the hull and still keep, since its bonds change only over high barriers.", "The groups are judged by their atoms' distances, and leave out bonds to metals.", "A label such as C1 counts that element's sites, in the structure's order.", "Another structure of this formula may hold other molecules, as an isomer does, and then isn't a form of the same compound.", "The gap in r²SCAN+rVV10 is typically 20 to 30% too narrow, by our tests."], "structure": {"cell": {"a": 11.546, "b": 6.899, "c": 9.78, "beta": 115.22}, "sites": [["Cd", "4e", 0.1191, 0.2422, 0.0263], ["C", "4e", 0.1489, 0.6736, 0.7095], ["C", "4e", 0.286, 0.5954, 0.2426], ["C", "4e", 0.3707, 0.6218, 0.9167], ["N", "4e", 0.0917, 0.6874, 0.1098], ["N", "4e", 0.1781, 0.5424, 0.1311], ["N", "4e", 0.2725, 0.7287, 0.7949], ["H", "4e", 0.3333, 0.4788, 0.9227], ["H", "4e", 0.3736, 0.5125, 0.2871], ["H", "4e", 0.3966, 0.6998, 1.0228], ["H", "4e", 0.4538, 0.6087, 0.8923], ["S", "4e", 0.0694, 0.032, 0.2209], ["Br", "4e", 0.3444, 0.1151, 0.0766]], "relaxed_in": "r²SCAN+rVV10", "before_relaxation": {"source": "a measured one from the Crystallography Open Database", "space_group": "P2_1/c", "cell": {"a": 11.543, "b": 6.949, "c": 10.38, "beta": 116.32}, "sites": [["Cd", "4e", 0.1194, 0.237, 0.0417], ["C", "4e", 0.1438, 0.6778, 0.7057], ["C", "4e", 0.2808, 0.5907, 0.2453], ["C", "4e", 0.3635, 0.6266, 0.9132], ["N", "4e", 0.0864, 0.6856, 0.1096], ["N", "4e", 0.174, 0.5385, 0.1349], ["N", "4e", 0.2667, 0.7335, 0.7928], ["H", "4e", 0.3277, 0.506, 0.9231], ["H", "4e", 0.356, 0.5174, 0.2854], ["H", "4e", 0.3893, 0.7001, 0.9998], ["H", "4e", 0.4374, 0.6032, 0.8959], ["S", "4e", 0.0657, 0.029, 0.2153], ["Br", "4e", 0.3398, 0.1177, 0.0746]]}}, "values": {"formation_energy_eV_per_atom": -0.169, "energy_above_hull_meV_per_atom": 236, "cohesive_energy_eV_per_atom": 4.23, "band_gap_eV": 3.77, "gap_is_direct": true, "least_direct_gap_eV": 3.77, "density_g_per_cm3": 2.89, "volume_Å3_per_atom": 13.55, "magnetic_order": "none", "covalent_groups_of_non_metals_per_formula_unit": {"C3H4N3S": 1}, "dimensions_of_bonding": 1, "is_polar": false, "nearest_neighbours_Å": {"C–H": 1.08, "C–N": 1.31, "C–S": 1.72, "Cd–N": 2.27, "Cd–Br": 2.59}, "neighbours": {"Cd": "2 N at 2.27 and 2.28 Å (96° apart), 1 Br at 2.59 Å and 3 S (1 at 2.64, 1 at 3.11 and 1 at 3.20 Å) [CdN₂BrS₃ octahedron, uneven bonds, angles 57 to 107°; 1 more N at 3.23 Å]", "C1": "2 N at 1.33 and 1.36 Å (108° apart) and 1 S at 1.72 Å", "C2": "1 H at 1.08 Å and 2 N at 1.31 and 1.35 Å (N–C–N 110°)", "C3": "3 H at 1.09 Å and 1 N at 1.45 Å", "N1 and N2": "1 C at 1.31 to 1.33 Å, 1 N at 1.36 Å (C–N–N 107 to 108°) and 1 Cd at 2.27 to 2.28 Å", "N3": "3 C (1 at 1.35, 1 at 1.36 and 1 at 1.45 Å)", "H1, H2, H3 and H4": "1 C at 1.08 to 1.09 Å", "S": "1 C at 1.72 Å and 3 Cd (1 at 2.64, 1 at 3.11 and 1 at 3.20 Å)", "Br": "1 Cd at 2.59 Å"}, "shortest_distances_of_other_pairs_Å": {"Cd–C": 3.01}, "lowest_mixture_of_other_formulas": [{"formula": "NH4Br", "space_group": "P-43m", "share_of_atoms": 0.462, "formation_energy_eV_per_atom": -0.6, "structure_is_from": "the Materials Project"}, {"formula": "C", "share_of_atoms": 0.231}, {"formula": "N2", "space_group": "P4_2/mnm", "share_of_atoms": 0.154, "formation_energy_eV_per_atom": -0.047, "structure_is_from": "the Materials Project"}, {"formula": "CdS", "space_group": "P6_3mc", "share_of_atoms": 0.154, "formation_energy_eV_per_atom": -0.786, "structure_is_from": "the Materials Project"}], "energy_above_that_mixture_meV_per_atom": 236}, "measured": ["Measured at an unlisted temperature: a = 11.543 Å, b = 6.949 Å, c = 10.380 Å and β = 116.32° (Jiang et al., CrystEngComm, 2010; COD 7205363). The relaxed volume is 5.6% smaller. In the measured cell, the relaxed fractional coordinates put every atom but H within 0.17 Å of its measured place, and every H within 0.22 Å. A measured place of H is often rough, above all where it was found with X-rays, which hardly see H and put it too near the atom that it is bonded to. One Cd atom's nearest S in the measured crystal lies at 2.59 Å, and in the relaxed one those two lie 2.64 Å apart. Either the calculation or the measurement may be at fault, since published coordinates are often much less sure than the cell.", "Measured: volume 14.35 Å³/atom (296 K, diffraction)."], "notes_on_the_results": {"notes": ["DFT reaches this structure both by itself and after a learned potential has taken the relaxation's first steps. No distortion of lower symmetry was looked for, except any that an order of spins or orbitals brings, so the crystal may be unstable against one.", "Its volume ends 6% smaller than in the measured structure from which it began. The calculation leaves out thermal and zero-point expansion.", "Through its 2 N, 3 S and 1 Br, Cd shares an edge with 1 Cd, and corners with 4 Cd (Cd–S–Cd 113 to 144°). That count leaves out C.", "The strongest bonds, judged by their lengths, form chains, and the shortest contact between those is H–H at 2.43 Å. Between atoms other than H it is N–S at 3.16 Å.", "The formation energy is relative to hcp Cd, graphite, N₂ molecules, H₂ molecules, orthorhombic S₈ and solid Br₂.", "Another structure of this formula, in space group Pbcn, lies 6 meV per atom below the crystal. That structure has a formation energy of −0.174 eV per atom and 13.9 Å³ per atom, and is listed with 104 atoms in its primitive cell. On its own mesh of k-points, that structure's gap is 3.8 eV in r²SCAN+rVV10. The Materials Project or the COD lists a sample in that space group.", "The relaxed crystal is itself among the listed phases, and the Materials Project or the COD lists a sample in its space group.", "No moments survive from a start with parallel spins.", "The band gap is direct, at a point near k = (0, 0.08, 0). The valence bands are as high at a point near k = (0.33, 0.09, 0), to within 0.01 eV. Here k is in the reciprocal axes of the conventional cell."]}, "run_times": {"relaxation_and_ground_state": ["The learned potential PET-MAD, first guess at the structure, which DFT may not use (52 atoms): 21 s on 4 vCPUs (AMD EPYC).", "r²SCAN+rVV10 single point, 2 runs (52 atoms, 18 k-points, spin-polarised): 16 s each on 16 vCPUs (AMD EPYC).", "r²SCAN+rVV10 relaxation, 5 runs (52 atoms): from 11 s (18 k-points, 2 steps) to 43 s (18 k-points, 13 steps) on 16 vCPUs (AMD EPYC), summing to 2.1 min.", "r²SCAN+rVV10 single point with band energies, 3 runs (52 atoms, 18 k-points): from 14 s (bands at 20 k-points) to 27 s (bands at 60 k-points) on 16 vCPUs (AMD EPYC), summing to 59 s.", "Together these used 59 vCPU-minutes."]}}